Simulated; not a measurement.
{"formula": "Tl3TbBi2Te6", "space_group": "C2/m", "property": "refractive index and optical absorption", "method": {"name": "r²SCAN+rVV10 by independent particles, moved to HSE06's gap, without excitons, local fields, phonons or spin–orbit coupling", "program": "our DFT code", "known_error": "We have no test with 4f electrons held in the core, and in our tests on 54 other crystals with direct gaps over 1.2 eV, it missed the refractive index measured below the gap by 3% on average."}, "notes": ["Coordinates of k are in the reciprocal axes of the conventional cell.", "The remaining notes are on the crystal's structure and ground state.", "Tb is calculated as trivalent, with its 4f electrons held in the core, so their moment and levels are left out. Its PAW file is pslibrary's, regenerated with an added f projector that was set by agreement with VASP.", "Without spin–orbit coupling, the gap in r²SCAN+rVV10 of a compound of Pb, Bi or Po can be far wider than the real one, as it is in PbTe and Bi₂Te₃."], "caution": "Some of these results are doubtful; see the notes after them.", "values": {"refractive_index_at_long_wavelengths": 4.0, "electronic_permittivity": 16.0, "refractive_index_at_589_nm": 6.42, "refractive_index_at_589_nm_by_polarisation": {"at 42° from c": 6.11, "along b": 6.4, "at 24° from a": 6.74}, "birefringence_at_long_wavelengths": 0.035, "birefringence_at_589_nm": 0.632, "abbe_number": null, "onset_of_direct_absorption_at_1_per_μm_eV": 1.44, "onset_above_band_gap_eV": 0.39, "onset_of_direct_absorption_at_10_per_μm_eV": 1.88, "direct_absorption_at_589_nm_per_μm": 28, "efficiency_of_an_ideal_solar_cell_0.5_μm_thick_by_direct_absorption_percent": 21.4}, "structure": {"cell": {"a": 7.786, "b": 13.485, "c": 8.337, "beta": 108.13}, "sites": [["Tl", "2a", 0, 0, 0], ["Tl", "4g", 0, 0.3332, 0], ["Tb", "2d", 0, 0.5, 0.5], ["Bi", "4h", 0, 0.1664, 0.5], ["Te", "4i", 0.2442, 0, 0.7206], ["Te", "8j", 0.2387, 0.3353, 0.7219]], "relaxed_in": "r²SCAN+rVV10", "starting_structure": "a calculated one from the Alexandria database"}, "ground_state": {"method": "r²SCAN+rVV10", "program": "our DFT code", "energy_above_hull_meV_per_atom": 7, "magnetic_order_without_4f_moments": "none"}, "notes_on_the_results": {"notes": ["Every transition is moved up by 0.18 eV, which makes the least direct gap 1.41 eV, as in HSE06. The band gap in HSE06 is 1.05 eV, and without phonons nothing is absorbed between the two.", "The transition across r²SCAN+rVV10's least direct gap, at a point near k = (0, 0.32, 0.5), is allowed: its Kane energy 2|p|²/m is 1.18 eV, as a mean over polarisations.", "Some polarisation reaches 1 per μm at 1.41 eV, and at 1.61 eV all of them do, a spread of 0.20 eV. The first polarisation lies at 53° from c and the last at 13° from a, 68° apart.", "Up to 8 eV, the mean ε₂, smoothed by 0.1 eV, has a peak of 40 at 2.5 eV.", "Light of 589 nm lies above the direct gap, so the index there is the real part of a complex one, which we haven't tested and which can change fast with the wavelength. The mean index doesn't rise from 656 nm to 486, where it is 5.69 and 5.25, so it has no Abbe number.", "Sunlight (AM1.5G) offers 45.7 mA/cm² above the band gap of 1.05 eV, of which a film 500 nm thick on a mirror, with no reflection at its front, absorbs 31.2 by direct transitions. With only the radiative loss of a perfect absorber with that gap, a film's efficiency would be 21.4%. With so indirect a gap a real film also absorbs with a phonon's help, as silicon does, and could be far more efficient.", "With Tl and Bi, spin–orbit coupling could lower the edge by anything from almost nothing to about 1.2 eV, and no value from this spectrum is corrected for that. If p, d or f levels of Tl, Bi and Te form a band edge, spin–orbit coupling mixes them, which can shrink the spread between polarisations. The 4f electrons of Tb are held in the core, so every transition from or to them is missing, and the real crystal can absorb light below these onsets.", "Spin–orbit coupling, which is left out, may take much of so narrow a gap or invert it, which would make this spectrum's edge false.", "The onsets share the error of HSE06's gap. We have no test on a narrow gap among heavy atoms with 4f electrons in the core, and in our tests on 56 compounds of Tl, Pb or Bi, HSE06 without spin–orbit coupling missed the measured gap by 0.5 eV on average, and was usually too wide.", "The remaining notes are on the crystal's structure and ground state.", "A further run in VASP shows that spin–orbit coupling may open, close or invert a gap in the ground state."]}, "run_times": {"this_property": ["Our DFT code, HSE06 single point with band energies (12 atoms, 36 k-points, bands at 5 k-points): 3.1 min on 32 vCPUs (Intel Xeon).", "Our DFT code, r²SCAN+rVV10 single point with independent-particle optics (12 atoms, 100 k-points, 165 bands, k·p interpolation between the k-points): 59 s on 16 vCPUs (Intel Xeon).", "Our DFT code, r²SCAN+rVV10 single point with independent-particle optics (12 atoms, 100 k-points, 1 k-point for the optics, 26 empty bands): 30 s on 16 vCPUs (Intel Xeon).", "Together these used 2.1 vCPU-hours."]}}